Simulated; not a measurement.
{"formula": "LuCr4Cm3O12", "space_group": "Pm", "property": "relaxed structure and formation energy", "method": {"name": "r²SCAN+U (U = 1 eV on Cr)", "program": "dft", "known_error": "On oxides and halides with a U in our tests, it missed measured formation enthalpies by 0.03 eV per atom and volumes by 1% on average."}, "notes": ["DFT took every step of the relaxation. No distortion of lower symmetry was looked for, except any that an order of spins or orbitals brings, so the crystal may be unstable against one.", "The values with spin–orbit coupling rest on a further run, with no atom moved and the spins started along c. All the others leave it out. With Pa to Cm we haven't tested the coupling's effect on the formation energy against measurement, and it can differ much between functionals and between programs.", "The hull is built from a list of measured and predicted phases of these elements, in the same method. Most of those were relaxed by a learned potential and then loosely by DFT, which in a few left the potential's cell as it was.", "The energies of the metals with a U, and of O₂, F₂ and Cl₂, each have a shift that is fitted to measured formation enthalpies.", "The density takes Cm's mass number as 247.", "A label such as Cr1 counts that element's sites, in the structure's order.", "Our list of phases has no other structure of this formula, so none was compared.", "Nearly all the compounds of Cm from which the hull is built are copies of like elements' compounds, so a missing competing phase is likelier than usual.", "Curium has no stable isotope, so this crystal is radioactive.", "Its gap is called direct or indirect in the zone of the magnetic cell, which is twice as large as the crystal's primitive cell and folds its bands.", "In our tests on oxides, the gap in r²SCAN with a U missed measured ones by 0.5 eV on average, and was about as often too wide as too narrow.", "With spin–orbit coupling a gap in r²SCAN+U is usually too narrow, so it needn't be nearer the real one than the gap without.", "r²SCAN+U can choose the wrong magnetic order, or give one to a crystal that really has none."], "caution": "Some of these results are doubtful; see the notes after them.", "structure": {"cell": {"a": 5.317, "b": 7.648, "c": 5.555, "beta": 89.94}, "sites": [["Lu", "1a", 0.002, 0, -0.0006], ["Cr", "2c", 0.022, 0.2472, 0.5656], ["Cr", "2c", 0.5193, 0.2461, 0.067], ["Cm", "1a", 0.5358, 0, 0.5071], ["Cm", "1b", 0.0357, 0.5, 0.1217], ["Cm", "1b", 0.5058, 0.5, 0.6248], ["O", "1a", 0.1134, 0, 0.6081], ["O", "1a", 0.4049, 0, 0.0921], ["O", "1b", 0.6113, 0.5, 0.0439], ["O", "1b", 0.9304, 0.5, 0.5387], ["O", "2c", 0.2233, 0.2956, 0.8612], ["O", "2c", 0.3243, 0.2961, 0.3652], ["O", "2c", 0.7286, 0.1974, 0.7768], ["O", "2c", 0.8283, 0.1917, 0.2619]], "relaxed_in": "r²SCAN+U (U = 1 eV on Cr)", "before_relaxation": {"source": "a guess, made by putting other elements into another crystal's structure, with its cell estimated from like compounds, by learned potentials and a fit to DFT's volumes", "space_group": "Pm", "cell": {"a": 5.329, "b": 7.63, "c": 5.542, "beta": 90.03}, "sites": [["Lu", "1a", 0, 0, 0], ["Cr", "2c", 0.022, 0.2472, 0.5656], ["Cr", "2c", 0.5195, 0.2467, 0.0661], ["Cm", "1a", 0.5346, 0, 0.5054], ["Cm", "1b", 0.0366, 0.5, 0.1239], ["Cm", "1b", 0.5047, 0.5, 0.6275], ["O", "1a", 0.1219, 0, 0.6153], ["O", "1a", 0.3963, 0, 0.099], ["O", "1b", 0.6208, 0.5, 0.0372], ["O", "1b", 0.9205, 0.5, 0.5316], ["O", "2c", 0.2207, 0.3024, 0.8637], ["O", "2c", 0.3256, 0.2998, 0.3674], ["O", "2c", 0.7246, 0.1928, 0.7723], ["O", "2c", 0.8289, 0.1884, 0.2595]]}}, "values": {"formation_energy_eV_per_atom": -3.092, "energy_above_hull_meV_per_atom": 6, "band_gap_eV": 2.69, "gap_is_direct": false, "least_direct_gap_eV": 2.72, "density_g_per_cm3": 9.67, "volume_Å3_per_atom": 11.3, "magnetic_order": "antiferromagnetic", "kind_of_order_is_decided_in_this_method": true, "net_moment_μB_per_formula_unit": 0.0, "formation_energy_with_spin_orbit_eV_per_atom": -3.08, "band_gap_with_spin_orbit_eV": 2.55, "dimensions_of_bonding": 3, "is_polar": true, "nearest_neighbours_Å": {"Cr–O": 1.97, "Lu–O": 2.2, "Cm–O": 2.3}, "neighbours": {"Lu": "8 O at 2.20 to 2.66 Å [1 more O at 3.22 Å]", "Cr1 and Cr2": "6 O at 1.97 to 2.02 Å [CrO₆ octahedron, angles 86 to 93°]", "Cm1, Cm2 and Cm3": "8 O at 2.30 to 2.73 Å [1 more O at 3.09 to 3.12 Å]", "O1 and O2": "2 Cr at 1.97 to 1.98 Å (143 to 148° apart), 1 Lu at 2.20 to 2.25 Å and 1 Cm at 2.31 to 2.41 Å", "O3 and O4": "2 Cr at 2.00 to 2.01 Å (150 to 151° apart) and 2 Cm at 2.30 to 2.40 Å", "O5": "2 Cr at 1.98 and 2.00 Å (150° apart), 2 Cm at 2.35 and 2.53 Å and 1 Lu at 2.66 Å", "O6": "2 Cr at 1.99 Å (148° apart) and 3 Cm (1 at 2.33, 1 at 2.57 and 1 at 2.65 Å)", "O7": "2 Cr at 1.99 Å (151° apart), 2 Cm at 2.36 and 2.73 Å and 1 Lu at 2.43 Å", "O8": "2 Cr at 2.01 and 2.02 Å (145° apart), 1 Lu at 2.26 Å and 2 Cm at 2.53 and 2.72 Å"}, "shortest_distances_of_other_pairs_Å": {"Lu–Cr": 3.06, "Cr–Cm": 3.09, "Lu–Cm": 3.69, "Cm–Cm": 3.72, "Cr–Cr": 3.76}, "lowest_mixture_of_other_formulas": [{"formula": "CrCmO3", "space_group": "Pnma", "share_of_atoms": 0.75, "formation_energy_eV_per_atom": -3.066, "structure_is_by_analogy": true}, {"formula": "LuCrO3", "space_group": "Pnma", "share_of_atoms": 0.25, "formation_energy_eV_per_atom": -3.195, "structure_is_from": "the Materials Project"}], "energy_above_that_mixture_meV_per_atom": 6}, "notes_on_the_results": {"notes": ["Through its 8 O, Lu shares faces with 2 Cr, edges with 4 Cr and 4 Cm, and corners with 2 Cr and 6 Cm. Through its 6 O, Cr1 shares faces with 1 Lu and 1 Cm, edges with 4 Cm, and corners with 1 Lu, 6 Cr (Cr–O–Cr 145 to 151°) and 1 Cm. Through its 6 O, Cr2 shares faces with 2 Cm, edges with 2 Lu and 2 Cm, and corners with 6 Cr (Cr–O–Cr 143 to 151°) and 2 Cm. Through its 8 O, Cm1 shares faces with 2 Cr, edges with 2 Lu, 4 Cr and 2 Cm, and corners with 2 Lu, 2 Cr and 4 Cm. Through its 8 O, Cm2 shares faces with 2 Cr, edges with 2 Lu, 4 Cr and 2 Cm, and corners with 2 Cr and 6 Cm. Through its 8 O, Cm3 shares faces with 2 Cr, edges with 4 Cr and 4 Cm, and corners with 4 Lu, 2 Cr and 2 Cm.", "The formation energy is relative to hcp Lu (ferromagnetic in r²SCAN, unlike the real metal; the moments lower that metal by about 25 meV per Lu atom), Cr's fitted energy, antiferromagnetic distorted double hcp Cm and O₂'s fitted energy.", "The relaxed crystal is itself among the listed phases, one built by analogy with a form of LaSm₃Cr₄O₁₂.", "Occupations of the d shells' natural orbitals, out of 1 for each spin, with U = 1 eV on Cr: Cr1, majority 0.98 × 3, 0.31, 0.30 and minority 0.24 × 2, 0.11, 0.10, 0.09; Cr2, majority 0.98 × 3, 0.31, 0.30 and minority 0.24 × 2, 0.11, 0.10, 0.09.", "Its band edges weren't searched for again with spin–orbit coupling, so its gap with that may be too wide."]}, "run_times": {"relaxation_and_ground_state": ["r²SCAN+U single point, 16 runs (20 atoms, spin-polarised): from 95 s (36 k-points, light settings) to 2.9 min (54 k-points, light settings) on 4 vCPUs (Intel Xeon), summing to 35 min.", "r²SCAN+U single point, 42 runs (spin-polarised): from 32 s (20 atoms, 36 k-points, light settings) to 4.5 min (20 atoms, 192 k-points) on 16 vCPUs, summing to 46 min.", "r²SCAN+U relaxation, 3 runs (spin-polarised): from 97 s (20 atoms, 36 k-points, 6 steps) to 8.6 min (40 atoms, 24 k-points, 7 steps) on 16 vCPUs (Intel Xeon), summing to 12 min.", "r²SCAN+U single point with band energies, 5 runs (40 atoms, spin-polarised): from 3.2 min (18 k-points, bands at 15 k-points) to 8.3 min (96 k-points, bands at 75 k-points) on 16 vCPUs (Intel Xeon), summing to 29 min.", "r²SCAN+U+SOC single point with band energies (40 atoms, 18 k-points, bands at 15 k-points): 11 min on 16 vCPUs (Intel Xeon).", "Together these used 28 vCPU-hours."]}}